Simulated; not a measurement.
{"formula": "GeTe", "space_group": "R3m", "property": "a dopant's or impurity's charge states, levels and formation energy", "of": {"defect": "Li on Ge's site"}, "series": ["Guests on Ge's site in GeTe (R3m)", "Li on Ge's site in different crystals"], "results": {"r²SCAN+rVV10": {"method": {"name": "r²SCAN+rVV10 supercell at one k-point, searched from several starting structures in PBEsol, corrected for its size, and set against HSE06's band edges, with the energies of the states that are stable or nearly so from a larger supercell of 100 atoms at four k-points", "program": "VASP 6.6.1 for the supercells and the alignment of the band edges, and our DFT code for the host's permittivities, gap in HSE06 and competing phases, with our own scripts for the search, the relaxations and the size correction", "known_error": "As it's run here, 23 levels of single acceptors were 0.20 eV from measured ones on average, or 48% of their mean depth, and mostly too deep. It gave no value for 1 more, which may be the harder ones. For impurities of all sorts it missed our pass mark in Ge, since it lacked over a fifth of the levels and it often mistook the change from one guest to another: 29 levels were 24% of the gap off on average, and mostly too high. The tests of the method as it's run here weren't blind: the calculation, and our rules for which values count, were refined after results on those cases had been seen, though nothing was fitted to them. With earlier builds and no larger supercell, a blind test missed our pass mark on 15 acceptors, whose depths were 0.20 eV from measured ones on average (75% of the mean depth), and mostly too large. Formation energies were checked only for 8 interstitial 3d metals in Si, and were 0.43 eV (16%) from measured ones on average, and mostly too low.", "formation_energies": "They are VASP's, all shifted by under 0.01 eV, which is our DFT code's difference from it on single points at a charge of −1, each with its own elements. That is because VASP's PAW files here are lighter."}, "values": {"host_band_gap_in_HSE06_eV": 0.72, "stable_charges": [0, -1], "transition_levels": [{"charges": "0/-1", "rests_on": "a hydrogen-like model with r²SCAN's band mass", "above_valence_band_eV": 0.0, "below_conduction_band_eV": 0.72, "kind": "shallow acceptor"}], "formation_energy_with_fermi_level_at_valence_band_top_eV": {"0": 0.16, "-1": 0.17}, "formation_energy_with_fermi_level_in_mid_gap_eV": -0.19, "growth_for_these_energies": {"favours_the_defect": "most", "chemical_potentials_from_elements_at_0_K_eV": {"Li": -1.77, "Ge": 0.0}, "in_equilibrium_with": ["solid LiGeTe₂ from the Materials Project"]}}, "bader_charges": {"method": "Bader's partition of r²SCAN+rVV10's density in our DFT code, on VASP's structures and spins, in units of e. They are usually much smaller than formal charges.", "by_the_cell's_charge": {"−1": {"guest": 0.89, "atom_that_it_replaces": 0.39, "nearest_neighbours": [{"element": "Te", "count": 6, "mean_charge": -0.54, "in_the_perfect_crystal": -0.39}]}}}, "second_code": {"method": "Our DFT code repeated the stable states in r²SCAN+rVV10 as single points on VASP's structures and spins, with its own PAW files and its own energies of the elements. It then searched each for a lower electronic state, with the spin free and the atoms held. The structures, the band edges, any change in a larger supercell and any hydrogen-like estimate are taken from the first calculation, so those aren't checked.", "formation_energy_from_the_elements_in_mid_gap": {"VASP_eV": -1.97, "dft_eV": -1.96, "difference_as_percent": 0.2}, "search_by_charge": {"−1": "It found no state more than 0.05 eV lower."}}}, "HSE06": {"method": {"name": "HSE06 supercell at one k-point, with the atoms relaxed from where r²SCAN+rVV10 left them after a search in PBEsol, and corrected for its size, with r²SCAN+rVV10's changes of energy in a larger supercell of 100 atoms at four k-points", "program": "Our DFT code, after the semilocal runs in VASP 6.6.1, with our own scripts for the search, the relaxations and the size correction", "known_error": "As it's run here, 22 levels of single acceptors were 0.12 eV from measured ones on average, or 29% of their mean depth. It gave no value for 2 more, which may be the harder ones. For impurities of all sorts it missed our pass mark in Ge, since it lacked over a fifth of the levels and it often mistook the change from one guest to another: 30 levels were 24% of the gap off on average, and mostly too high. The tests of the method as it's run here weren't blind: the calculation, and our rules for which values count, were refined after results on those cases had been seen, though nothing was fitted to them."}, "values": {"host_band_gap_eV": 0.72, "stable_charges": [0, -1], "transition_levels": [{"charges": "0/-1", "rests_on": "a hydrogen-like model with r²SCAN's band mass", "above_valence_band_eV": 0.0, "below_conduction_band_eV": 0.72, "kind": "shallow acceptor"}]}}, "DD-RSH-CAM": {"method": {"name": "DD-RSH-CAM supercell at one k-point, with the atoms relaxed from where r²SCAN+rVV10 left them after a search in PBEsol, and corrected for its size, with r²SCAN+rVV10's changes of energy in a larger supercell of 100 atoms at four k-points", "program": "Our DFT code, after the semilocal runs in VASP 6.6.1, with our own scripts for the search, the relaxations and the size correction", "known_error": "As it's run here, 20 levels of single acceptors were 0.53 eV from measured ones on average, or 122% of their mean depth, and mostly too deep. We count that as a miss. It gave no value for 4 more, which may be the harder ones. For impurities of all sorts it missed our pass mark in Ge, since it lacked over a fifth of the levels and it often mistook the change from one guest to another: 30 levels were 23% of the gap off on average, and mostly too high. The tests of the method as it's run here weren't blind: the calculation, and our rules for which values count, were refined after results on those cases had been seen, though nothing was fitted to them."}, "values": {"host_band_gap_eV": 0.54, "stable_charges": [0, -1], "transition_levels": [{"charges": "0/-1", "rests_on": "a hydrogen-like model with r²SCAN's band mass", "above_valence_band_eV": 0.0, "below_conduction_band_eV": 0.54, "kind": "shallow acceptor"}]}}}, "agreement": "The functionals r²SCAN+rVV10, HSE06 and DD-RSH-CAM agree that this defect can turn negative (an acceptor level), and that it is stable at a charge of 0 and −1. A level counts here however deep it is, and needn't dope the crystal. The one level that can be compared is (0/−1): r²SCAN+rVV10, HSE06 and DD-RSH-CAM make it shallow by the same hydrogen-like model, and differ by under 1% of the gap. These results aren't independent: the hybrids start from r²SCAN+rVV10's structures and spins, or from each other's, and try no other charge, and r²SCAN+rVV10 takes HSE06's band edges.", "formation_energy_from_the_elements_in_mid_gap": {"about": "The guest comes from its element at 0 K, and any atom that it replaces returns to its own, so no compound limits their chemical potentials. The Fermi level is in the middle of HSE06's gap, and each method has its own lowest charge there. The elements have r²SCAN's structures and magnetic orders in each method, but for weak moments and moves worth under 0.05 eV, and any change that r²SCAN found in a larger supercell is added in each. Unless it's noted otherwise, the r²SCAN and rev-vdW-DF2 values are VASP's, shifted by our DFT code's difference from it on single points in r²SCAN. The HSE06 value comes from the same code and supercells as its levels, with no dispersion forces. The rev-vdW-DF2 value comes from single points in VASP on r²SCAN's structures and spins, at each charge within 0.5 eV of the lowest in r²SCAN. HSE06's and rev-vdW-DF2's formation energies haven't been checked against measurements.", "r²SCAN+rVV10": {"program": "VASP, shifted towards our DFT code", "charge": -1, "energy_eV": -1.96}, "HSE06": {"program": "our DFT code", "charge": -1, "energy_eV": -1.94, "by_charge_with_fermi_level_at_valence_band_top_eV": {"−1": -1.57}}, "rev-vdW-DF2": {"program": "VASP, shifted towards our DFT code", "charge": -1, "energy_eV": -1.58}, "agreement": {"on_the_sign": "they agree", "spread_eV": 0.38, "spread_as_percent_of_the_mean_size": 21}}, "explaining_quantities": {"about": "These are for the first supercell, and the charges that came out stable, except those whose energy is only an estimate. Each functional relaxes from the last one's structure, and stops once it's predicted to gain under 8 meV more (16 in r²SCAN, after its first step), so distances may be a few hundredths of an Å off its own minimum, or still the last one's. One k-point can split bonds that should be equal, by as much as 6% for a soft centre in a narrow gap, and so a splitting of that size doesn't show a real distortion. A guest's move off its site may be false too. Orbitals are Kohn–Sham ones at the supercell's one k-point, which misses the band edges, and count from that functional's own valence-band top with no correction for the cell's charge, so they aren't transition levels. The nearest atoms needn't all be bonded.", "host_band_edges_on_r²SCAN+rVV10's_structure_with_the_mean_potentials_aligned": {"r²SCAN+rVV10": {"valence_band_top_eV": 0.0, "conduction_band_bottom_eV": 0.52}, "HSE06": {"valence_band_top_eV": -0.11, "conduction_band_bottom_eV": 0.61}}, "host_static_permittivity_in_r²SCAN_principal_values": [39.2, 105.8, 105.8], "r²SCAN+rVV10": {"moments_and_shares": "within VASP's atomic spheres", "nearest_atoms_of_the_replaced_atom_Å": {"Te": [2.8, 2.86, 2.86, 3.17, 3.18, 3.23]}, "by_charge": {"-1": {"no_atom_moved_in_this_functional": true, "nearest_atoms_Å": {"Te": [2.83, 2.86, 2.88, 3.2, 3.21, 3.23]}, "guest_off_its_site_Å": 0.03, "largest_move_of_a_host_atom_Å": 0.07, "the_cell's_moment_μB": 0, "highest_filled_orbital": {"eV": -0.39, "percent_on_the_guest": 0}, "lowest_empty_orbital": {"eV": 0.9, "percent_on_the_guest": 0}}}}, "HSE06": {"moments_and_shares": "Hirshfeld's and Voronoi's, in our DFT code", "nearest_atoms_of_the_replaced_atom_Å": {"Te": [2.8, 2.86, 2.86, 3.18, 3.18, 3.23]}, "by_charge": {"-1": {"nearest_atoms_Å": {"Te": [2.83, 2.85, 2.86, 3.19, 3.2, 3.22]}, "guest_off_its_site_Å": 0.04, "largest_move_of_a_host_atom_Å": 0.07, "the_cell's_moment_μB": 0, "highest_filled_orbital": {"eV": -0.46, "percent_on_the_guest": 1}, "lowest_empty_orbital": {"eV": 1.16, "percent_on_the_guest": 1}}}}, "DD-RSH-CAM": {"moments_and_shares": "Hirshfeld's and Voronoi's, in our DFT code", "nearest_atoms_of_the_replaced_atom_Å": {"Te": [2.81, 2.87, 2.87, 3.17, 3.17, 3.22]}, "by_charge": {"-1": {"nearest_atoms_Å": {"Te": [2.83, 2.85, 2.87, 3.17, 3.18, 3.2]}, "guest_off_its_site_Å": 0.04, "largest_move_of_a_host_atom_Å": 0.07, "the_cell's_moment_μB": 0, "highest_filled_orbital": {"eV": -0.44, "percent_on_the_guest": 1}, "lowest_empty_orbital": {"eV": 0.92, "percent_on_the_guest": 0}}}}}, "structure": {"host": {"relaxed_in": "r²SCAN+rVV10", "relaxed_by": "our DFT code", "cell": {"a": 4.171, "c": 10.808}, "sites": [["Ge", "3a", 0, 0, 0], ["Te", "3a", 0, 0, 0.4678]], "starting_structure": "a calculated one from the Materials Project"}, "defect_in_r²SCAN+rVV10": {"supercell_vectors_Å": [[0.0, 0.0, -10.808], [10.428, 6.021, -3.603], [0.0, -12.042, -3.603]], "the_16_nearest_atoms_from_the_guest_by_charge_Å": {"-1": [["Te", -2.06, -1.21, 1.52], ["Te", 0.04, 2.42, 1.51], ["Te", 2.13, -1.21, 1.51], ["Te", 2.08, 1.18, -2.13], ["Te", -2.06, 1.21, -2.14], ["Te", 0.03, -2.41, -2.14], ["Ge", -2.07, 3.57, 0.01], ["Ge", 2.05, 3.59, 0.01], ["Ge", 4.16, -0.06, 0.02], ["Ge", 2.09, -3.61, 0.01], ["Ge", -4.18, -0.05, 0.03], ["Ge", -2.12, -3.63, 0.02], ["Ge", -2.12, 1.15, 3.54], ["Ge", 2.09, 1.19, 3.56], ["Ge", -0.05, -2.44, 3.55], ["Ge", -0.01, 2.38, -3.65]]}}}, "notes": {"on all the methods": ["Charges from +1 to −1 were calculated, in a supercell of 50 atoms whose images lie 10.8 Å apart. There, at one mean-value k-point, away from Γ, VASP relaxed 21 defect structures with PBEsol, and then, with r²SCAN+rVV10, the best at each charge that the defect held. A relaxation stops, often at its first step in the second functional, once it is predicted to gain under 4 meV more in the first or 8 meV in the second (16 after its first step), and that gain is counted. One that runs out of steps may have up to 50 meV left. The size correction (after Kumagai and Oba) uses a static permittivity of 39 to 106 by axis. Of the structures in PBEsol, 4 began from random distortions, at a charge of −1. Where PBEsol left other forms near the best there, the lowest few were relaxed in r²SCAN+rVV10 too. That stage found no clearly lower state that is counted.", "Only the nearest neighbours are listed, so longer bonds may be left out.", "Every value leaves out spin–orbit coupling, which in r²SCAN+rVV10 narrows the host's gap by 0.10 eV (20%).", "The host was relaxed with its symmetry kept. On a coarser k-mesh that both codes took, VASP's gap with the supercell's PAW files differs from our DFT code's in HSE06 by −0.020 eV (−2.7%), and in DD-RSH-CAM by +0.030 eV (+5.5%).", "DD-RSH-CAM's share of exact exchange comes from the electronic permittivity in r²SCAN, and wasn't made self-consistent. Fitted to the screening in the random-phase approximation on r²SCAN's bands, its inverse range is 1.21 Å⁻¹.", "The search can still miss a lower structure. In 91 settled defects of a random sample, twelve further random starting structures at each charge that they held lowered the least energy at some Fermi level by over 0.1 eV in 11, in r²SCAN's first supercell. The median of those falls was 0.4 eV (17% of the gap), and the largest 1.9 eV. Counting unstable charges too, 27 of 424 states fell by over 0.1 eV. This record's values include no such further random structures.", "To scale any error here, 0.1 eV is 14% of this crystal's gap in HSE06. The tests and other runs of ours that the methods' notes cite mostly used earlier builds of the programs."], "on r²SCAN+rVV10": ["Aligned by the mean electrostatic potential, HSE06's valence-band top lies 0.11 eV below r²SCAN+rVV10's, and its conduction-band bottom 0.09 eV above r²SCAN+rVV10's, whose gap is 0.52 eV with the supercell's settings. Unless it is said below, a deep level stays put while those edges move, so its depth changes by that edge's shift.", "With r²SCAN+rVV10, VASP also relaxed the states that are stable or nearly so in a larger supercell, of 100 atoms whose images lie 14.0 Å apart, and corrected them likewise. That changed their energies by −0.05 eV at −1. In that cell they and the perfect crystal were last relaxed with four k-points in place of one, which by itself changed their energies by up to 0.03 eV. One k-point had distorted the perfect crystal there, by 0.06 Å (root mean square), which the four undid. The first supercell keeps such a distortion, of 0.04 Å in r²SCAN+rVV10, so its structures are less sure. The results include those changes, while the structures are the first cell's. Any other charge takes the change of the nearest one that was repeated. Counting from the valence-band top, the first cell alone gave (0/−1) shallow, under 0.01 eV from the valence-band top by a hydrogen-like model.", "The level (0/−1) is shallow: no deeper state of its hole was found by a search that began in PBEsol, and a hydrogen-like model with a calculated band mass of 0.18 free-electron masses binds it by under 0.01 eV.", "At a charge of −1, it has 6 Te at 2.83 to 3.23 Å, where Ge had 6 Te at 2.81 to 3.23 Å.", "With the Fermi level less than 0.55 eV below the conduction-band bottom its energy is below zero, so it would form until it had pushed the Fermi level back.", "The chemical potentials rest on energies at 0 K in r²SCAN+rVV10, by our DFT code, of the elements, the host and any competing phases, each relaxed within its symmetry and searched for lower magnetic states in small cells. Those phases were picked from lists of known and predicted crystals by earlier calculations and learned potentials' estimates, so one may have been missed. Unmeasured cells that seem to be only the host with a little of the guest weren't counted.", "The formation energy depends only on the difference between the two chemical potentials, and other pairs may give the same."], "on HSE06": ["Our DFT code then relaxed the perfect cell and two of the defect's structures in HSE06, on the same lattice but without dispersion forces. The perfect cell's atoms moved by up to 0.01 Å, which gained 0.01 eV, and the defect's structures were given the same moves beforehand. The valence-band top and the gap of 0.72 eV are HSE06's by our DFT code for the crystal's own cell, whose atoms were relaxed likewise, but on a k-mesh and with its symmetry kept. That hardly changed the gap.", "At each structure's end our DFT code searched for a lower electronic state, with the net spin free. The atoms were held in that search, so it can miss a state that is lower only once they have moved. For the states that count it found none more than 0.03 eV lower.", "With r²SCAN+rVV10, VASP also relaxed the states that are stable or nearly so in a larger supercell, of 100 atoms whose images lie 14.0 Å apart, and corrected them likewise. That changed their energies by −0.05 eV at −1. In that cell they and the perfect crystal were last relaxed with four k-points in place of one, which by itself changed their energies by up to 0.03 eV. One k-point had distorted the perfect crystal there, by 0.06 Å (root mean square), which the four undid. The first supercell keeps such a distortion, of 0.04 Å in r²SCAN+rVV10, so its structures are less sure. HSE06 wasn't run in that cell, and its energies at those charges are given the same changes. Any other charge takes the change of the nearest one that was repeated.", "As the Fermi level rises through the gap, the defect's charge goes from 0 to −1. (0/−1) is shallow: no deeper state of its hole was found, and a hydrogen-like model with a calculated band mass of 0.18 free-electron masses binds it by under 0.01 eV. No positive state was found to be stable in the gap.", "Counting from the valence-band top, the study from r²SCAN+rVV10's energies, in the same gap, has (0/−1) shallow, under 0.01 eV from the valence-band top by a hydrogen-like model.", "At a charge of −1, it has 6 Te at 2.83 to 3.22 Å, where Ge had 6 Te at 2.81 to 3.24 Å.", "In HSE06 some of the charge is in a band at a charge of 0, so that state is left out.", "The defect's own relaxation in HSE06 gained 0.01 eV at −1.", "These further numbers aren't settled. A state at a charge of 0 isn't counted, since some of the charge is in a band. If it is counted, then by HSE06's own states, at 0 and −1, (0/−1) lies 0.33 eV inside the valence band. The energy of so spread a hole depends on the cell. At its one k-point, the perfect crystal's highest filled level lies 0.47 eV below the valence-band top, and the hole gains up to 0.10 eV by exchange with itself.", "A shallow level's depth isn't the hybrid's own, since the model takes the mass and permittivity that the study in r²SCAN used."], "on DD-RSH-CAM": ["Our DFT code then relaxed the perfect cell and two of the defect's structures in DD-RSH-CAM, on the same lattice but without dispersion forces. The perfect cell's atoms moved by up to 0.01 Å, which gained 0.01 eV, and the defect's structures were given the same moves beforehand. The valence-band top and the gap of 0.54 eV are DD-RSH-CAM's by our DFT code for the crystal's own cell, whose atoms were relaxed likewise, but on a k-mesh and with its symmetry kept. That narrowed the gap by 0.01 eV. DD-RSH-CAM's share of exact exchange falls from 100% at short range to 3% at long range, which is the inverse of the crystal's electronic permittivity, and is half way between at 0.4 Å.", "At each structure's end our DFT code searched for a lower electronic state, with the net spin free. The atoms were held in that search, so it can miss a state that is lower only once they have moved. For the states that count it found none more than 0.03 eV lower.", "With r²SCAN+rVV10, VASP also relaxed the states that are stable or nearly so in a larger supercell, of 100 atoms whose images lie 14.0 Å apart, and corrected them likewise. That changed their energies by −0.05 eV at −1. In that cell they and the perfect crystal were last relaxed with four k-points in place of one, which by itself changed their energies by up to 0.03 eV. One k-point had distorted the perfect crystal there, by 0.06 Å (root mean square), which the four undid. The first supercell keeps such a distortion, of 0.04 Å in r²SCAN+rVV10, so its structures are less sure. DD-RSH-CAM wasn't run in that cell, and its energies at those charges are given the same changes. Any other charge takes the change of the nearest one that was repeated.", "As the Fermi level rises through the gap, the defect's charge goes from 0 to −1. (0/−1) is shallow: no deeper state of its hole was found, and a hydrogen-like model with a calculated band mass of 0.18 free-electron masses binds it by under 0.01 eV. No positive state was found to be stable in the gap.", "Counting from the valence-band top, the study from r²SCAN+rVV10's energies, in HSE06's gap of 0.7 eV, has (0/−1) shallow, under 0.01 eV from the valence-band top by a hydrogen-like model.", "At a charge of −1, it has 6 Te at 2.83 to 3.20 Å, where Ge had 6 Te at 2.82 to 3.22 Å.", "In DD-RSH-CAM some of the charge is in a band at a charge of 0, so that state is left out.", "The defect's own relaxation in DD-RSH-CAM gained 0.01 eV at −1.", "These further numbers aren't settled. A state at a charge of 0 isn't counted, since some of the charge is in a band. If it is counted, then by DD-RSH-CAM's own states, at 0 and −1, (0/−1) lies 0.35 eV inside the valence band. The energy of so spread a hole depends on the cell. At its one k-point, the perfect crystal's highest filled level lies 0.46 eV below the valence-band top, and the hole gains up to 0.05 eV by exchange with itself.", "A shallow level's depth isn't the hybrid's own, since the model takes the mass and permittivity that the study in r²SCAN used."]}, "run_times": ["HSE06 single point, with a search for lower states, in our DFT code (50 atoms): 11 s on one H200.", "HSE06 relaxation, with a search for lower states, in our DFT code, 3 runs (50 atoms): 10 to 27 s each on one H200.", "HSE06 band edges of the host in our DFT code (2 atoms): 6 s on 16 vCPUs (AMD EPYC).", "HSE06 relaxation of the host's own cell in our DFT code (2 atoms): 12 s on 8 vCPUs (AMD EPYC).", "HSE06 band edges of the host in our DFT code (2 atoms): 37 s on 8 vCPUs (Intel Xeon).", "DD-RSH-CAM single point, with a search for lower states, in our DFT code (50 atoms): 24 s on one H200.", "DD-RSH-CAM relaxation, with a search for lower states, in our DFT code, 3 runs (50 atoms): 18 to 28 s each on one H200.", "DD-RSH-CAM band edges of the host in our DFT code (2 atoms): 9 s on 16 vCPUs (AMD EPYC).", "DD-RSH-CAM relaxation of the host's own cell in our DFT code (2 atoms): 9 s on 8 vCPUs (AMD EPYC).", "DD-RSH-CAM band edges of the host in our DFT code (2 atoms): 42 s on 8 vCPUs (Intel Xeon).", "HSE06 single point of a reference in our DFT code, 2 runs (1 to 2 atoms): 7 to 16 s each on 8 vCPUs (AMD EPYC).", "r²SCAN+rVV10 single point, with a search for lower states, in our DFT code, 2 runs (50 atoms): 37 to 97 s each on 8 vCPUs (AMD EPYC, Intel Xeon).", "r²SCAN+rVV10 single point of a reference in our DFT code, 2 runs (1 to 2 atoms): 2 to 5 s each on 8 vCPUs (AMD EPYC, Intel Xeon)."]}